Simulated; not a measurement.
{"formula": "MgCoSiO4", "space_group": "Pnma", "property": "electronic permittivity and Born charges", "method": {"name": "HSE06 perturbation theory, with the ions held, on the structure from r²SCAN+U (U = 2.3 eV on Co), in its magnetic order", "program": "dft", "known_error": "In our tests of HSE06 on 15 magnetic insulators, beside four in which it gave no value or didn't finish, the electronic permittivity was typically 6% from the measured one, and no crystal's mean error was much over 10%, except in two compounds of Eu, whose values were 20 and 51% too high."}, "notes": ["The indices and the reflectance, at normal incidence, hold well below the gap and above the vibrations, and the polarisability is by Clausius and Mossotti's relation. A single permittivity is a mean over directions, and the single index and the reflectance follow from the mean electronic permittivity. The principal indices are listed lowest first, and the birefringence is their spread.", "Tensors have x along a and y in the plane of a and b, and a Born tensor is that of the atom at its site's listed position, with a row for each direction of the field. An element's sites are numbered in the structure's order.", "The structure's stability wasn't tested in HSE06.", "The remaining notes are on the crystal's structure and ground state.", "In our tests on oxides, the gap in r²SCAN with a U missed measured ones by 0.5 eV on average, and was about as often too wide as too narrow.", "r²SCAN+U can choose the wrong magnetic order, or give one to a crystal that really has none."], "structure": {"cell": {"a": 10.2, "b": 6.02, "c": 4.775}, "sites": [["Mg", "4a", 0, 0, 0], ["Co", "4c", 0.2207, 0.25, 0.4885], ["Si", "4c", 0.4054, 0.25, 0.9262], ["O", "4c", 0.0517, 0.25, 0.7264], ["O", "4c", 0.4118, 0.25, 0.2637], ["O", "8d", 0.1631, 0.5334, 0.2769]], "relaxed_in": "r²SCAN+U (U = 2.3 eV on Co)", "starting_structure": "a calculated one from the Materials Project"}, "values": {"electronic_permittivity": 3.07, "refractive_index": 1.75, "principal_refractive_indices": [1.746, 1.748, 1.761], "birefringence": 0.016, "reflectance_below_the_gap": 0.075, "electronic_polarisability_Å3_per_formula_unit": 7.14, "electronic_permittivity_tensor": [[3.05, 0, 0], [0, 3.1, 0], [0, 0, 3.06]], "born_charges_e": [{"site": "Mg", "mean": 2.07, "tensor": [[1.93, -0.27, 0.05], [-0.21, 2.01, -0.1], [0.05, -0.1, 2.26]]}, {"site": "Co", "mean": 2.26, "tensor": [[2.42, 0, 0.1], [0, 2.37, 0], [0.15, 0, 2.0]]}, {"site": "Si", "mean": 3.05, "tensor": [[2.94, 0, -0.05], [0, 3.06, 0], [0.07, 0, 3.15]]}, {"site": "O1", "mean": -1.84, "tensor": [[-2.32, 0, -0.04], [0, -1.51, 0], [0.01, 0, -1.69]]}, {"site": "O2", "mean": -1.83, "tensor": [[-1.61, 0, 0.09], [0, -1.46, 0], [0.06, 0, -2.42]]}, {"site": "O3", "mean": -1.85, "tensor": [[-1.68, 0.24, 0.16], [0.27, -2.23, 0.06], [0.13, 0.14, -1.64]]}]}, "ground_state": {"method": "r²SCAN+U", "program": "dft", "energy_above_hull_meV_per_atom": 13, "magnetic_order": "antiferromagnetic"}, "run_times": {"this_property": ["HSE06 single point (28 atoms, 12 k-points, spin-polarised): 2.7 min on 16 vCPUs (AMD EPYC).", "HSE06 DFPT permittivity and Born charges with their ground state (28 atoms, 12 k-points, further k-points of its own for the field's response, spin-polarised): 6.8 min on 32 vCPUs (Intel Xeon).", "Together these used 4.4 vCPU-hours."]}}